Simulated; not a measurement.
{"formula": "HfGa2", "space_group": "I4_1/amd", "property": "electric field gradients and quadrupole couplings", "method": {"name": "r²SCAN", "program": "dft", "known_error": "In our tests on 74 crystals, 83 quadrupole couplings of various elements lay typically 10% from the measured ones, and within 25% four times in five, though small ones can be far off."}, "notes": ["The gradients are for atoms at rest. Vzz is the tensor's principal value of largest size. A coupling is the size of eQVzz/h, for the isotope's tabulated quadrupole moment Q (Stone, IAEA, INDC(NDS)-0833, 2021). A site's number counts its element's sites in the structure's order.", "Spin–orbit coupling is left out, which can move the gradients at and beside Hf. In our tests it moved some heavy elements' by next to nothing, and Bi's in Bi₂Se₃ by over half."], "caution": "Some of these results are doubtful; see the notes after them.", "structure": {"origin_choice": 2, "cell": {"a": 4.032, "c": 25.369}, "sites": [["Hf", "8e", 0, 0.25, 0.2997], ["Ga", "8e", 0, 0.25, 0.1242], ["Ga", "8e", 0, 0.25, 0.7865]], "relaxed_in": "r²SCAN", "starting_structure": "a measured one from the Crystallography Open Database"}, "values": {"sites": {"Hf": {"Vzz_1e21_V_per_m2": -6.02, "asymmetry": 0.36, "isotope": "177Hf", "quadrupole_coupling_size_MHz": 490, "highest_NQR_line_MHz": 104}, "Ga1": {"Vzz_1e21_V_per_m2": 11.1, "asymmetry": 0.27, "Vzz_axis": "at right angles to c", "isotope": "69Ga", "quadrupole_coupling_size_MHz": 46.0, "highest_NQR_line_MHz": 23.3}, "Ga2": {"Vzz_1e21_V_per_m2": 7.49, "asymmetry": 0.86, "Vzz_axis": "along c", "isotope": "69Ga", "quadrupole_coupling_size_MHz": 31.0, "highest_NQR_line_MHz": 17.3}}}, "ground_state": {"method": "r²SCAN", "program": "dft", "energy_above_hull_meV_per_atom": 0, "magnetic_order": "none"}, "notes_on_the_results": {"notes": ["By Löwdin's projections, Ga1's p orbital along the axis of Vzz holds 0.55 electrons, and the two across it 0.77 each on average; Ga2's p orbital along the axis of Vzz holds 0.64 electrons, and the two across it 0.81 each on average. These counts move charge from anions to cations, so they compare only between sites with like neighbours, and to about 0.03 electron. In our tests such counts followed large changes of a gradient, but not always those of about 10%.", "At Hf, a coarser mesh of k-points may change the gradient by up to a quarter, or by 0.04 × 10²¹ V/m² where it is small.", "Where the asymmetry is near 1, Vzz's sign and axis say little."]}, "run_times": {"this_property": ["r²SCAN single point with electric field gradients (12 atoms, 1,024 k-points): 13 s on 16 vCPUs (AMD EPYC).", "r²SCAN single point with electric field gradients (12 atoms, 576 k-points): 22 s on 4 vCPUs (AMD EPYC).", "r²SCAN single point (12 atoms, 576 k-points): 30 s on 4 vCPUs (AMD EPYC).", "Together these used 6.9 vCPU-minutes."]}}